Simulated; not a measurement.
{"material": "amorphous Ge₁₄Te₃₄Se₃₀S₂₂", "family": "infrared chalcogenide glasses", "design": {"base": "Te", "second": "Se", "second_percent": 30, "third": "Ge", "third_percent": 14, "fourth": "S", "fourth_percent": 22}, "nominal_atomic_percent": {"Ge": 14.0, "S": 22.0, "Se": 30.0, "Te": 34.0}, "method": "One cell of this glass, which learned potentials quenched from the melt and DFT then relaxed. One cell's values scatter about the glass's. The melts were cooled under a load, which was chosen to bring six trial glasses near their measured densities. So fast a quench leaves more disorder than a real glass has, and the composition may really crystallise or unmix. VASP then calculated the cells in r²SCAN+rVV10 at one k-point, without spin. A cell counts as relaxed if no force is over 0.15 eV/Å. A learned potential proposes how the ions follow a strain or a field, and directions in which it slides are pinned. That can leave one cell's modulus a fifth too high. The moduli are Voigt's averages, an upper bound. Neighbours are counted within 0.4 Å of the sum of their covalent radii but not across four-membered rings, and their means are over the atoms. The mean bond length averages each kind of bond's median. The formation energy is from the elements' crystals and molecules, whose runs had their own cutoff and k-meshes, with no correction. The electrons' responses are plain r²SCAN's. The spectrum is of independent electrons on a finer mesh, with the empty bands raised by HSE06's shift. Tauc's line is fitted where α is 100,000 to 400,000 per cm. The index is at 1550 nm, from that spectrum alone. The index leaves out the defects' absorption, below the Tauc gap or under 0.25 eV in r²SCAN. A nearly gapless cell's index can be a fifth from the others'.", "check_against_measurements": {"summary": "Against measurements on chalcogenide films and glasses, this method's mean error, and its root-mean-square error in a change, were: density 3% low and 4% (32 cases, and 1 with no value); Young's modulus 14% low and 20% (32 cases); index 7% high and 11% (18 cases); dielectric constant κ 4% high and 24% (8 cases, and 2 with no value); Tauc gap 22% low and 29% (27 cases). Over amorphous materials of all sorts, they were 1% high and 2% for 50 bond lengths, and 1% high and 13% for 53 coordination numbers. Between like materials the Tauc gap did no better than predicting no change. There were too few cases to judge dielectric constant κ. No formation energy or thermal conductivity was compared.", "properties": {"density": {"bar": "met", "least_change_taken_as_resolved": "10%"}, "Young's modulus": {"bar": "missed, with an error in a change of 20%, against a bar of 13% and 44% for predicting no change", "least_change_taken_as_resolved": "22%"}, "refractive index": {"bar": "missed, with an error in a change of 11%, against a bar of 3.5% and 22% for predicting no change", "least_change_taken_as_resolved": "13%"}, "mean bond length": {"bar": "missed, with an error in a change of 2.7% among films, against a bar of 2% and 22% for predicting no change", "least_change_taken_as_resolved": "4%"}, "mean coordination number": {"bar": "missed, with an error in a change of 13% (15% among films), against a bar of 10% and 69% for predicting no change", "least_change_taken_as_resolved": "17%"}}, "failed": {"Tauc gap, between like materials": "an error in a change of 29%, against a bar of 9% and 24% for predicting no change"}}, "atoms_in_the_cell": {"Ge": 14, "S": 22, "Se": 30, "Te": 34}, "density_g_per_cm3": 4.412, "youngs_modulus_gpa": 17.795, "mean_coordination": 2.38, "mean_bond_length_angstrom": 2.471, "formation_energy_ev_per_atom": -0.054, "refractive_index": 3.193, "tauc_gap_ev": 1.003, "bulk_modulus_gpa": 12.346, "shear_modulus_gpa": 7.063, "electronic_dielectric_constant": 9.985, "hse06_gap_between_levels_at_gamma_ev": 1.203, "failures": [], "structure_from_the_learned_potential": {"cubic_cell_side_angstrom": 14.595, "positions_angstrom": {"Ge": [[5.404, 0.417, 14.254], [2.581, 8.697, 5.778], [9.594, 9.165, 6.787], [5.507, 3.281, 7.713], [8.37, 1.285, 12.427], [3.205, 12.897, 12.661], [8.494, 3.825, 9.803], [8.654, 11.86, 1.557], [8.306, 12.068, 8.039], [7.338, 0.665, 9.089], [10.051, 13.828, 3.18], [11.099, 10.576, 9.6], [7.923, 9.111, 9.927], [10.846, 13.826, 14.276]], "S": [[3.746, 13.665, 10.617], [8.234, 7.925, 8.061], [6.36, 2.517, 5.772], [10.232, 12.578, 9.059], [11.584, 9.421, 7.746], [7.854, 3.397, 11.899], [4.477, 1.765, 12.774], [10.128, 5.335, 9.625], [7.572, 1.05, 14.491], [3.511, 4.054, 7.312], [7.33, 13.92, 7.305], [9.095, 12.411, 14.04], [12.721, 12.79, 13.897], [6.525, 7.862, 11.13], [5.183, 12.856, 13.708], [1.709, 1.263, 3.095], [2.176, 13.06, 9.476], [5.357, 1.64, 9.196], [10.931, 0.509, 1.557], [7.859, 13.534, 2.822], [9.075, 1.998, 8.665], [8.623, 11.047, 6.097]], "Se": [[12.568, 2.517, 10.044], [12.824, 3.75, 14.408], [6.69, 11.072, 9.449], [4.81, 3.319, 4.32], [7.198, 10.022, 1.515], [14.385, 1.584, 2.211], [9.852, 9.403, 11.229], [10.408, 0.113, 5.305], [13.391, 14.026, 8.612], [10.692, 11.563, 2.775], [6.783, 8.721, 13.21], [12.054, 9.236, 14.289], [0.615, 8.91, 7.127], [4.722, 0.544, 1.882], [2.823, 12.089, 6.753], [2.583, 10.607, 12.566], [5.445, 6.412, 5.723], [13.848, 7.841, 13.831], [2.602, 10.834, 4.677], [10.711, 0.972, 12.612], [13.234, 10.793, 10.576], [2.419, 6.386, 14.432], [2.253, 7.004, 4.173], [6.777, 5.022, 8.713], [7.439, 14.114, 11.14], [9.857, 6.131, 13.866], [14.139, 3.14, 8.395], [1.573, 14.204, 13.894], [1.456, 1.073, 5.455], [9.895, 8.016, 4.798]], "Te": [[5.214, 10.769, 3.174], [12.723, 3.453, 6.094], [14.391, 4.198, 1.811], [3.927, 6.065, 10.666], [2.627, 3.866, 9.761], [1.235, 3.698, 12.531], [7.901, 5.487, 2.727], [1.555, 7.511, 10.886], [10.546, 7.785, 1.14], [13.225, 8.971, 3.335], [2.145, 12.645, 1.892], [2.197, 10.064, 10.022], [11.508, 4.669, 3.612], [12.958, 13.25, 11.23], [6.069, 2.791, 2.197], [4.336, 6.892, 1.543], [11.809, 4.647, 11.214], [13.608, 12.076, 4.948], [0.373, 5.253, 5.303], [6.54, 7.727, 3.803], [14.001, 12.169, 2.174], [0.978, 0.644, 8.676], [3.464, 3.589, 14.161], [4.789, 8.399, 7.146], [6.486, 6.478, 14.418], [13.011, 0.17, 5.235], [12.379, 7.01, 5.143], [3.169, 10.031, 1.483], [3.595, 14.326, 5.891], [0.345, 0.972, 12.127], [10.32, 3.888, 0.388], [0.483, 7.559, 1.583], [0.66, 6.513, 7.996], [9.103, 4.131, 4.829]]}}, "structure_relaxed_by_dft": {"cubic_cell_side_angstrom": 14.694, "positions_angstrom": {"Ge": [[5.406, 0.392, 14.371], [2.541, 8.946, 5.745], [9.636, 9.191, 6.922], [5.526, 3.131, 7.624], [8.276, 1.3, 12.466], [3.467, 12.636, 12.92], [8.386, 3.804, 9.823], [8.796, 11.891, 1.565], [8.367, 12.151, 8.114], [7.307, 0.607, 9.168], [10.102, 13.978, 3.133], [11.065, 10.666, 9.768], [7.863, 9.206, 10.038], [10.804, 14.011, 14.293]], "S": [[3.859, 13.454, 10.847], [8.216, 7.974, 8.189], [6.269, 2.228, 5.703], [10.261, 12.69, 9.196], [11.593, 9.473, 7.944], [7.683, 3.393, 11.909], [4.428, 1.598, 12.803], [10.011, 5.337, 9.749], [7.571, 1.042, 14.559], [3.52, 3.93, 7.165], [7.35, 13.985, 7.365], [9.191, 12.437, 14.122], [12.814, 13.165, 13.91], [6.28, 8.226, 11.303], [5.427, 12.862, 13.967], [1.743, 1.388, 3.131], [2.133, 13.085, 9.839], [5.327, 1.624, 9.244], [10.967, 0.566, 1.496], [7.922, 13.578, 2.765], [9.073, 1.934, 8.804], [8.72, 11.095, 6.193]], "Se": [[12.266, 2.357, 9.811], [12.859, 3.8, 14.502], [6.699, 11.186, 9.477], [4.93, 3.408, 4.293], [7.425, 9.972, 1.649], [14.61, 1.512, 2.021], [9.765, 9.507, 11.384], [10.422, 0.139, 5.273], [13.733, 14.127, 8.633], [10.859, 11.726, 2.788], [6.852, 8.803, 13.413], [12.149, 9.219, 14.231], [0.617, 9.078, 7.183], [4.749, 0.673, 1.905], [2.676, 12.317, 6.818], [3.013, 10.314, 12.821], [5.246, 6.443, 5.804], [13.929, 7.778, 13.869], [2.659, 11.132, 4.689], [10.625, 0.982, 12.591], [13.201, 10.87, 10.762], [2.543, 6.472, 14.38], [2.219, 7.3, 4.111], [6.829, 4.943, 8.443], [7.371, 14.173, 11.226], [9.903, 6.156, 13.956], [14.23, 3.242, 8.862], [1.794, 13.822, 14.179], [1.336, 1.285, 5.433], [10.038, 8.139, 4.882]], "Te": [[5.376, 10.849, 3.119], [13.03, 3.665, 6.416], [14.439, 4.173, 1.755], [4.233, 6.045, 10.533], [2.694, 4.033, 9.539], [1.215, 3.732, 12.507], [8.047, 5.587, 2.805], [1.806, 7.413, 10.956], [10.589, 7.896, 1.05], [13.326, 9.062, 3.205], [2.239, 12.652, 1.778], [2.198, 10.028, 10.32], [11.681, 4.708, 3.916], [13.077, 13.339, 11.369], [6.197, 2.862, 2.177], [4.357, 6.901, 1.489], [11.576, 4.319, 11.25], [13.808, 12.443, 4.849], [0.475, 5.435, 5.374], [6.578, 7.679, 3.963], [14.104, 12.264, 2.134], [1.035, 0.699, 9.269], [3.578, 3.65, 13.996], [4.748, 8.55, 7.107], [6.627, 6.53, 14.568], [13.012, 0.381, 5.187], [12.554, 7.183, 5.189], [3.411, 9.938, 1.422], [3.4, 14.617, 6.088], [0.482, 1.089, 12.103], [10.357, 3.933, 0.421], [0.466, 7.661, 1.527], [0.974, 6.675, 8.026], [9.222, 4.318, 5.01]]}}, "run_times": ["melt and quench on a learned NEP in LAMMPS, and an anneal on PET-MAD-S 1.6, 6 runs (100 atoms): 1,081 to 1,139 s each on 4 vCPUs (AMD EPYC).", "r²SCAN+rVV10 relaxation in VASP, 6 runs (100 atoms): 691 to 2,208 s each on 16 vCPUs (AMD EPYC).", "r²SCAN response to a field in VASP, with no result, 3 runs: 134 to 153 s each on 16 vCPUs (AMD EPYC, Intel Xeon).", "r²SCAN+rVV10 elastic constants in VASP, with no result: 1,161 s on 16 vCPUs (AMD EPYC).", "HSE06 levels in VASP, 4 runs (100 atoms): 180 to 273 s each on 16 vCPUs (AMD EPYC, Intel Xeon).", "r²SCAN optical spectrum in VASP, 4 runs (100 atoms): 850 to 943 s each on 16 vCPUs (AMD EPYC).", "r²SCAN+rVV10 elastic constants in VASP, 5 runs (100 atoms): 1,274 to 2,850 s each on 16 vCPUs (AMD EPYC, Intel Xeon).", "r²SCAN response to a field in VASP (100 atoms): 7,356 s on 16 vCPUs (AMD EPYC).", "r²SCAN+rVV10 force constants in VASP (100 atoms): 800 s on 16 vCPUs (AMD EPYC)."]}